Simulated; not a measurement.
{"formula": "CsLiUSe3", "space_group": "Cmcm", "property": "band gap", "method": {"name": "HSE06, without phonons or spin–orbit coupling", "program": "dft", "known_error": "We have no test on such magnets, and in our tests on four magnetic dioxides of actinides HSE06 missed the measured gap by 0.3 eV on average."}, "notes": ["Whether the gap is direct is judged in the zone of the magnetic cell, which is twice as large as the crystal's primitive cell and folds its bands.", "Spin–orbit coupling, which is left out, splits a partly filled f shell, and may change this gap markedly.", "The remaining notes are on the crystal's structure and ground state.", "A partly filled 5f shell has several states in r²SCAN, and a calculation can end in one that is up to 0.1 eV per atom above the lowest, with another gap and another ranking of the magnetic orders.", "The ground state's moments on uranium are the spins alone, without the orbital moments that spin–orbit coupling brings. The real moments on uranium, and their order, may be quite different, or they may vanish.", "r²SCAN puts the filled 5f levels of uranium too high and the empty ones too low, so the real gap may be much wider than r²SCAN's.", "r²SCAN+rVV10 can choose the wrong magnetic order, or give one to a crystal that really has none."], "caution": "The crystal's structure or ground state is in some doubt; see the notes after the results.", "values": {"band_gap_eV": 2.56, "gap_type": "indirect, but nearly direct", "least_direct_gap_eV": 2.58, "band_gap_with_spin_orbit_eV": null}, "structure": {"cell": {"a": 4.275, "b": 15.264, "c": 11.007}, "sites": [["Cs", "4c", 0, 0.2601, 0.25], ["Li", "4c", 0, 0.5399, 0.25], ["U", "4a", 0, 0, 0], ["Se", "4c", 0, 0.9513, 0.25], ["Se", "8f", 0, 0.3812, 0.5483]], "relaxed_in": "r²SCAN+rVV10", "starting_structure": "a calculated one from the Open Quantum Materials Database"}, "ground_state": {"method": "r²SCAN+rVV10", "program": "dft", "energy_above_hull_meV_per_atom": 0, "band_gap_eV": 0.8, "band_gap_with_spin_orbit_eV": 0.67, "magnetic_order": "antiferromagnetic"}, "notes_on_the_results": {"notes": ["HSE06 with spin–orbit coupling isn't set up here for magnets. The change that the coupling makes in r²SCAN+rVV10 would leave a gap of 2.42 eV, but what it does to this partly filled shell there needn't hold in HSE06.", "The remaining notes are on the crystal's structure and ground state.", "In its magnetic order, a distortion shifts atoms by up to 0.01 Å, which is averaged out in the structure that is given.", "The ground state's band edges weren't searched for again with spin–orbit coupling, so its gap with that may be too wide."]}, "run_times": {"this_property": ["HSE06 single point with band energies, with its SCF unconverged, 2 runs (24 atoms, 12 k-points, bands at 10 k-points, spin-polarised): 3.5 to 4.8 min each on 32 vCPUs (Intel Xeon).", "PBEsol+U single point, 2 runs (24 atoms, 4 k-points, spin-polarised): 31 s to 5.8 min each on 4 vCPUs (Intel Xeon).", "PBEsol+U search for the lowest filling of the orbitals (24 atoms, 4 k-points, spin-polarised, light settings): 9.9 min on 4 vCPUs (Intel Xeon).", "HSE06 single point with band energies (24 atoms, 12 k-points, bands at 10 k-points, spin-polarised): 15 min on 32 vCPUs (Intel Xeon).", "Together these used 13 vCPU-hours."]}}